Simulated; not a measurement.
{"formula": "Zr2Ti5Co2Zn", "space_group": "P4/mbm", "property": "a calculation that gave no result", "of": {"calculation": "magnetocrystalline anisotropy", "settings": {"functional": "r2SCAN", "self-consistent": false}}, "method": {"name": "magnetocrystalline anisotropy, for the crystal as relaxed in r²SCAN", "program": "dft"}, "notes": ["The remaining notes are on the crystal's structure and ground state.", "r²SCAN puts the magnetic metals Cr, Fe and Co too low in energy beside many of their compounds, so one that has been made can seem unstable, most of all where that element is among its competing phases."], "caution": "The crystal's structure or ground state is in some doubt; see the notes after the results.", "structure": {"cell": {"a": 10.412, "c": 3.071}, "sites": [["Zr", "4g", 0.1762, 0.6762, 0], ["Ti", "2c", 0, 0.5, 0.5], ["Ti", "8j", 0.0608, 0.2068, 0.5], ["Co", "4g", 0.372, 0.872, 0], ["Zn", "2a", 0, 0, 0]], "relaxed_in": "r²SCAN", "starting_structure": "a calculated one from the Alexandria database"}, "ground_state": {"method": "r²SCAN", "program": "dft", "energy_above_hull_meV_per_atom": 50, "magnetic_order": "ferrimagnetic", "kind_of_order_is_decided_in_this_method": false}, "notes_on_the_results": {"notes": ["The anisotropy is not settled, since the spins' response to spin–orbit coupling could not be solved.", "The remaining notes are on the crystal's structure and ground state.", "The magnetic order is undecided, since the lowest states are too close to rank with confidence. DFT often gives a metal weak moments that the real one lacks, so this one's may not be real."]}, "run_times": {"this_calculation": ["r²SCAN single point with force-theorem magnetic anisotropy, stopped by an error (20 atoms, 108 k-points, spin-polarised): 2.3 min on 16 vCPUs (Intel Xeon)."]}}